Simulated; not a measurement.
{"formula": "NaBaNiH3", "space_group": "P6_3/mmc", "property": "orbital make-up of the electronic states", "method": {"name": "r²SCAN, with Löwdin's projections of the states", "program": "our DFT code", "known_error": "In our tests on 61 crystals, our DFT code and VASP agreed within 0.05 eV on a centre and 1 point on a share nine times in ten, but another choice of orbitals often changes a share by 10 to 60% of itself, and typically moves a centre by 0.1 eV, or by 0.3 for an early metal's d and 0.7 for a metal's p."}, "notes": ["Our DFT code projects the states on free atoms' orbitals, made orthogonal by Löwdin's method, and our own script averages over energy, so counts and shares are approximate.", "A shell's centre is the mean energy of the middle 80% of its filled states, over all its element's atoms, and its marks are the means around their 10% and 90% points. Its count includes its share of the bonds, so a formally empty shell has one too.", "Energies are from the valence-band top, and states are counted down to −12 eV, or −17 for Ba 5p. A shell may have gaps between its marks, so its centre is a mean and needn't be a level. Weight in a distant band can pull a mark far out, and the centre too.", "The shares of the highest filled and the lowest empty state are means over any states that are degenerate with them. Those within 0.3 eV can differ, since a flatter band nearby can outweigh that state.", "The empty d shell of Ba is projected on for the shares, and not for the counts.", "The d shell of Ba is wide enough to take in part of the neighbours' states, so its weight in the filled states can be too high.", "These states are calculated without spin–orbit coupling, which would split Ba 5p.", "The remaining notes are on the crystal's structure and ground state.", "The gap in r²SCAN is typically 20 to 30% too narrow, by our tests."], "caution": "Some of these results are doubtful; see the notes after them.", "structure": {"cell": {"a": 5.894, "c": 5.75}, "sites": [["Na", "2a", 0, 0, 0], ["Ba", "2c", "1/3", "2/3", 0.25], ["Ni", "2d", "1/3", "2/3", 0.75], ["H", "6h", 0.8212, 0.6424, 0.25]], "relaxed_in": "r²SCAN", "starting_structure": "a calculated one, made by putting other elements into a structure from the Materials Project or the Crystallography Open Database and relaxing it with the learned potential PET-OMat"}, "values": {"filled_shells": {"Ba 5p": {"electrons_per_atom": 6.0, "centre_eV": -13.39, "lower_mark_eV": -13.6, "upper_mark_eV": -13.0}, "Ni 3d": {"electrons_per_atom": 9.2, "centre_eV": -0.94, "lower_mark_eV": -2.5, "upper_mark_eV": -0.4}, "H 1s": {"electrons_per_atom": 1.5, "centre_eV": -4.52, "lower_mark_eV": -5.7, "upper_mark_eV": -2.4}}, "shares_within_0.3_eV_of_the_valence_band_top_percent": {"Ni 3d": 75, "H 1s": 13, "Ba 5d": 8, "the rest": 4}, "shares_within_0.3_eV_of_the_conduction_band_bottom_percent": {"Ba 5d": 49, "Ni 3d": 6, "H 1s": 4, "the rest": 41}, "shares_of_the_highest_filled_state_percent": {"Ni 3d": 70, "H 1s": 20, "Ba 5d": 5, "the rest": 5}, "shares_of_the_lowest_empty_state_percent": {"Ba 5d": 23, "Ni 3d": 2, "the rest": 74}}, "ground_state": {"method": "r²SCAN", "program": "our DFT code", "energy_above_hull_meV_per_atom": 43, "magnetic_order": "none"}, "notes_on_the_results": {"notes": ["The highest energy at which Ba 5p holds most of the states is −13.19 eV, and the next band begins 6.25 eV above that.", "The rest of the states lies in shells that aren't named, such as most elements' outer s, or in no orbital, as between the atoms. At the conduction-band bottom it is so large that the named shells are a poor description. Most metals' empty p shells aren't projected on, so their neighbours' counts and shares take in part of that weight."]}, "run_times": {"this_property": ["Our DFT code, r²SCAN single point with density of states, 2 runs (12 atoms, 5×5×5 k-mesh, 1,210-point k-mesh for the density of states): 7 to 16 s each on 16 vCPUs (Intel Xeon).", "Of these, the runs added for the analysis of the shells (methods run: r²SCAN) used 4.3 vCPU-minutes.", "Of these, the runs added for the analysis of the band edges (methods run: r²SCAN) used 1.9 vCPU-minutes.", "A calculation may also rest on runs that weren't added for it."]}}